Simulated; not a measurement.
{"formula": "Zr6IrGe2", "space_group": "P-62m", "property": "optical response and colour of a metal", "method": {"name": "r²SCAN", "program": "dft", "known_error": "In our tests on 21 metals, its reflectance near 633 nm missed the measured one by 4 percentage points in the median, but by 19 to 28 in copper, TiN and AuAl₂, and in an earlier test by 38 in VN."}, "notes": ["The spectrum is that of independent particles, without local fields or spin–orbit coupling. The free electrons' damping isn't calculated, but taken as 0.1 eV. The transitions between bands are smeared by 0.1 eV, and their lifetimes, which would smooth peaks and dips, are left out.", "A reflectance is a flat surface's at normal incidence, and the colour is that of its mirror reflection in daylight. They and ε are means over polarisations. The film is free-standing and has that mean ε, and the sunlight is AM1.5G. The sphere is far smaller than the wavelength, and a value for a range is a mean over photon energy.", "The lowest plasmon is taken as the first energy at which ε₁ rises through zero with an ε₂ under 2, or under 5 if that zero is sharp. The strongest peak of energy loss can lie far higher. Over 8 eV ε₁ often grazes zero, so the plasmon can be many eV wide, and another zero could have counted. Its energy hasn't been tested against measurement."], "values": {"unscreened_plasma_energy_of_free_electrons_eV": 3.14, "least_unscreened_plasma_energy_over_polarisations_eV": 2.41, "polarisation_of_plasmon_and_onset": "along c", "lowest_plasmon_eV": 17.52, "interband_onset_eV": null, "reflectance_percent": {"450 nm": 50, "550 nm": 53, "633 nm": 53, "650 nm": 54}, "permittivity_at_633_nm": {"ε1": -0.05, "ε2": 20}, "interband_ε2": {"0.5 eV": 82, "0.75 eV": 51, "1 eV": 32, "1.25 eV": 26, "1.5 eV": 30, "2 eV": 19, "3 eV": 14, "5 eV": 10}, "plasmonic_quality_−ε1/ε2_at_633_nm": 0.0, "colour_CIELAB": {"L*": 78, "a*": -2, "b*": 2, "C*": 3}, "sunlight_absorbed_by_an_opaque_piece_percent": 42, "daylight_through_a_10_nm_film_percent": 23, "width_of_hyperbolic_range_eV": 0.0, "absorption_of_a_small_sphere_in_water_um2_per_um3": {"400 to 700 nm": 15, "700 to 1350 nm": 4.9}, "mean_interband_ε2_from_800_to_2500_nm": 40}, "structure": {"cell": {"a": 7.61, "c": 3.635}, "sites": [["Zr", "3f", 0.4113, 0, 0], ["Zr", "3g", 0.7423, 0, 0.5], ["Ir", "1a", 0, 0, 0], ["Ge", "2d", "1/3", "2/3", 0.5]], "relaxed_in": "r²SCAN", "starting_structure": "a guess, made by putting other elements into a known structure and scaling its cell"}, "ground_state": {"method": "r²SCAN", "program": "dft", "energy_above_hull_meV_per_atom": 63, "magnetic_order": "none"}, "notes_on_the_results": {"notes": ["The free electrons' plasma energy is 3.14 eV (2.4 across c and 4.2 along c). The plasmon is given for light polarised along c, where the crystal conducts best. That polarisation's ε₁ first rises through zero at 3.10 eV, but with an ε₂ of 11 that is too damped to count as a plasmon. The lowest zero that is sharp, or has little loss, is the plasmon at 17.52 eV.", "For light polarised along c, the ε₂ of the transitions between bands is already over 1 at 0.3 eV, the lowest energy that is looked at, so no onset is given. A clear window, in which it stays under 1 just above the plasmon, is looked for only where the plasmon lies under 5 eV.", "At 633 nm, by axis, ε is 0.63 + 19i across c and −1.4 + 21i along c. Depending on the polarisation, it reflects 52% across c and 55% along c, a contrast of 3 points.", "The absorption of a small sphere of it in water has no strong, clear peak between 0.5 and 5 eV, but rises to 50 μm² per μm³ by 5 eV. The sphere's plasmon needs ε₁ near −3.5 and a small ε₂.", "From 1.92 eV to 2.49 eV, ε₁ is negative for one polarisation and positive for another, and that is the widest of several such stretches. But to count as hyperbolic it has to be larger in size than ε₂ in both, and no such range is 0.05 eV wide. Within that stretch it comes nearest at 2.30 eV, where ε is 3.0 + 20i across c and −2.9 + 20i along c."]}, "run_times": {"this_property": ["r²SCAN single point with independent-particle optics (9 atoms, 432 k-points, 149 bands, k·p interpolation between the k-points): 71 s on 4 vCPUs (AMD EPYC)."]}}